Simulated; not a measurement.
{"formula": "Ba2HfTiS6", "space_group": "R-3m", "property": "vacancy", "of": {"defect": "Ba vacancy", "charge": 0}, "method": {"name": "r²SCAN supercell, relaxed in a fixed cell", "program": "dft", "known_error": "In 25 pure metals the vacancy's energy was 0.3 eV from the measured one on average and up to 1.1 eV off, and five vacancies other than O's in compounds with a gap were 0.2 to 1.1 eV too low; no alloy or metallic compound was checked, and of magnetic compounds only two oxides, whose O vacancies were 0.3 and 0.9 eV too high."}, "notes": ["Only the neutral defect was calculated, though in a crystal with a gap a charged one may cost less.", "An element's sites are numbered in the order in which the structure lists them.", "The values leave out spin–orbit coupling."], "caution": "The crystal's structure or ground state is in some doubt; see the notes after the results.", "structure": {"cell": {"a": 6.917, "c": 34.956}, "sites": [["Ba", "6c", 0, 0, 0.1266], ["Ba", "6c", 0, 0, 0.2915], ["Hf", "6c", 0, 0, 0.4128], ["Ti", "3a", 0, 0, 0], ["Ti", "3b", 0, 0, 0.5], ["S", "18h", 0.1625, 0.8375, 0.0399], ["S", "18h", 0.1643, 0.8357, 0.4585]], "relaxed_in": "r²SCAN", "starting_structure": "a calculated one from the Alexandria database"}, "values": {"formation_energy_with_its_atom_put_in_its_element_eV": null, "element_as": null, "change_of_net_moment_muB": null}, "ground_state": {"method": "r²SCAN", "program": "dft", "energy_above_hull_meV_per_atom": 36, "magnetic_order": "none"}, "notes_on_the_results": {"notes": ["Its energy isn't settled. Of the 34 atoms over 5.8 Å away, it moves 11 by more than the 0.5 Å that is allowed. The largest such move is S's 0.81 Å, so the supercell may be too small for it, or the crystal unstable. The crystal itself has a lower form, into which the defect lets it relax. With the atom put back, the supercell of 60 atoms relaxes to 13 meV per atom under the crystal, or 0.80 eV in all. There S has moved furthest, by 0.64 Å, and to within 0.1 Å the space group is P1. In a supercell of 60 atoms that repeats every 12.0 Å, the calculation gave 6.78 eV for the vacancy on Ba1, against bcc Ba (space group Im-3m). The vacancy is set against the supercell relaxed without it, which lies 0.80 eV under the undistorted crystal. A lone vacancy's energy in this crystal may be very different, so nothing here counts as a value. A learned potential (PET-OMat) finds the crystal itself ready to distort, as DFT does, so DFT started from the undistorted crystal. There was no general search for other minima, and one may be lower. Eight further starting structures for DFT had a new bond between two of the vacancy's anions. One of those gave the lowest form. Its lead over the other forms may include the crystal's own gain.", "The remaining notes are on the crystal's structure and ground state.", "In r²SCAN, a gap as narrow as this crystal's is often half the real one, or less."]}, "run_times": {"this_property": ["The learned potential PET-OMat, relaxations of a supercell with a vacancy (59 atoms, 2 defect positions): 70 s on 16 vCPUs (AMD EPYC).", "r²SCAN relaxation in a fixed cell, 11 runs (8 k-points): from 53 s (59 atoms, 11 steps) to 2.3 min (59 atoms, 18 steps) on 16 vCPUs (AMD EPYC), summing to 13 min.", "r²SCAN single point, 23 runs: from 25 s to 83 s (both of those: 59 atoms, 8 k-points, spin-polarised) on 16 vCPUs (AMD EPYC), summing to 19 min.", "r²SCAN single point (20 atoms, 24 k-points): 15 s on 4 vCPUs (AMD EPYC).", "Together these used 8.9 vCPU-hours.", "Its runs, timed or not, include those on the perfect crystal, but not any shared ones behind its element's energy."]}}